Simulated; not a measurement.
{"formula": "Ba3PdAg3", "space_group": "C2/m", "property": "plasma frequency and Fermi velocity", "method": {"name": "r²SCAN", "program": "The DFT code and BoltzTraP2 26.3.1", "known_error": "In our tests on 28 metals, its plasma frequencies missed the measured ones by 13% in the median and were mostly too high, most of all in the magnets Fe and FeSn, at 1.7 and 2.6 times the measured."}, "notes": ["BoltzTraP2 interpolated the bands from 2998 irreducible k-points. The sums over the Fermi surface are at 300 K, without spin–orbit coupling. The plasma frequency is Drude's, unscreened. All electrons are taken to have one mean free path λ, which isn't calculated. Correlations that make electrons heavier are left out."], "structure": {"cell": {"a": 12.17, "b": 4.621, "c": 17.221, "beta": 109.6}, "sites": [["Ba", "4i", 0.0291, 0, 0.2627], ["Ba", "4i", 0.1759, 0, 0.5795], ["Ba", "4i", 0.321, 0, 0.9076], ["Pd", "4i", 0.3973, 0, 0.129], ["Ag", "4i", 0.053, 0, 0.9406], ["Ag", "4i", 0.325, 0, 0.2661], ["Ag", "4i", 0.47, 0, 0.5768]], "relaxed_in": "r²SCAN", "starting_structure": "a calculated one from the Alexandria database"}, "values": {"plasma_frequency_eV": 2.83, "rms_fermi_velocity_1e5_m_per_s": 4.16, "resistivity_times_mean_free_path_1e-16_ohm_m2": 27.1, "lowest_plasma_frequency_eV": 2.35, "highest_plasma_frequency_eV": 3.21, "resistivity_times_mean_free_path_along_best_axis_1e-16_ohm_m2": 22.7, "resistivity_times_mean_free_path_along_worst_axis_1e-16_ohm_m2": 37.3}, "ground_state": {"method": "r²SCAN", "program": "dft", "energy_above_hull_meV_per_atom": 25, "magnetic_order": "none"}, "notes_on_the_results": {"notes": ["The plasma frequency is 3.21 eV at 4° from c, 2.85 along b and 2.35 at 4° from the normal to the bc plane, with a root mean square of 2.83. On their own k-mesh, these sums have 0.58 states per eV and atom at the Fermi level.", "The resistivity times λ is 22.7 × 10⁻¹⁶ Ω m² at 2° from c, 25.0 along b and 37.3 at 2° from the normal to the bc plane, with a harmonic mean of 27.1."]}, "run_times": {"this_property": ["r²SCAN single point with band energies, 13 runs (14 atoms, 120 k-points): from 20 s (bands at 58 k-points) to 3.5 min (bands at 320 k-points) on 16 vCPUs, summing to 16 min.", "BoltzTraP2, band interpolation and Boltzmann transport, 5 runs (14 atoms, 7 bands): from 3 s (431 irreducible k-points) to 47 s (2,998 irreducible k-points) on 4 vCPUs (AMD EPYC), summing to 69 s.", "Together these used 4.2 vCPU-hours."]}}